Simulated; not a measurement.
{"formula": "Li2Ba6Pb3(P4O13)2(P2O7)2", "space_group": "P-1", "property": "band gap", "method": {"name": "HSE06, without phonons or spin–orbit coupling, but for the values that name the coupling", "program": "dft", "known_error": "In our tests on 56 compounds of Tl, Pb or Bi, HSE06 without spin–orbit coupling missed the measured gap by 0.5 eV on average, and was usually too wide."}, "notes": ["The change that spin–orbit coupling makes to the gap is from HSE06 made self-consistent with it.", "HSE06's band edges weren't searched for again with the coupling, so its gap with that may really be narrower.", "In our tests on 16 gaps under 4 eV, HSE06 with the coupling was 0.2 eV narrower than measured on average, and it can be 1 eV narrower in an ionic crystal.", "Coordinates of k are in the reciprocal axes of the conventional cell."], "caution": "The crystal's structure or ground state is in some doubt; see the notes after the results.", "structure": {"cell": {"a": 7.576, "b": 7.861, "c": 15.743, "alpha": 80.48, "beta": 84.79, "gamma": 78.63}, "sites": [["Li", "2i", 0.0068, 0.4903, 0.3088], ["Ba", "2i", 0.1616, 0.0047, 0.243], ["Ba", "2i", 0.2394, 0.6483, 0.4923], ["Ba", "2i", 0.4072, 0.6651, 0.7487], ["Pb", "1a", 0, 0, 0], ["Pb", "2i", 0.3869, 0.3036, 0.0045], ["P", "2i", 0.0314, 0.5931, 0.8779], ["P", "2i", 0.1829, 0.0497, 0.5923], ["P", "2i", 0.2152, 0.6342, 0.1436], ["P", "2i", 0.2726, 0.2566, 0.4233], ["P", "2i", 0.3318, 0.0323, 0.8437], ["P", "2i", 0.3832, 0.2595, 0.678], ["O", "2i", 0.0088, 0.1673, 0.6117], ["O", "2i", 0.0409, 0.645, 0.7805], ["O", "2i", 0.0482, 0.5862, 0.0997], ["O", "2i", 0.0945, 0.3855, 0.427], ["O", "2i", 0.1004, 0.2662, 0.0788], ["O", "2i", 0.1786, 0.9577, 0.818], ["O", "2i", 0.174, 0.6192, 0.2396], ["O", "2i", 0.1894, 0.8573, 0.6189], ["O", "2i", 0.2179, 0.5476, 0.9133], ["O", "2i", 0.2233, 0.8219, 0.1016], ["O", "2i", 0.2459, 0.0787, 0.493], ["O", "2i", 0.2588, 0.4284, 0.6488], ["O", "2i", 0.295, 0.0877, 0.9327], ["O", "2i", 0.3159, 0.1886, 0.3385], ["O", "2i", 0.3406, 0.0973, 0.64], ["O", "2i", 0.3379, 0.2179, 0.7794], ["O", "2i", 0.3835, 0.5058, 0.1175], ["O", "2i", 0.4195, 0.7453, 0.3387], ["O", "2i", 0.4248, 0.3281, 0.4533], ["O", "2i", 0.4864, 0.086, 0.168]], "relaxed_in": "r²SCAN", "starting_structure": "a measured one from the Crystallography Open Database"}, "values": {"band_gap_eV": 5.5, "gap_type": "indirect", "valence_top_at": "zone-boundary point k = (0.5, 0, 0.5)", "conduction_bottom_at": "zone-boundary point k = (0, 0, 0.5)", "least_direct_gap_eV": 5.54, "least_direct_gap_at": "zone-boundary point k = (0, 0, 0.5)", "band_gap_with_spin_orbit_eV": 5.03, "least_direct_gap_with_spin_orbit_eV": 5.07}, "ground_state": {"method": "r²SCAN", "program": "dft", "energy_above_hull_meV_per_atom": 0, "band_gap_eV": 4.64, "band_gap_with_spin_orbit_eV": 4.15, "magnetic_order": "none"}, "notes_on_the_results": {"notes": ["The remaining notes are on the crystal's structure and ground state.", "The ground state's band edges weren't searched for again with spin–orbit coupling, so its gap with that may be too wide."]}, "run_times": {"this_property": ["HSE06 single point with band energies, 2 runs (63 atoms, 9 k-points): 47 s (bands at 2 k-points) and 48 s (bands at 7 k-points) on 32 vCPUs (AMD EPYC).", "HSE06+SOC single point with band energies (63 atoms, 9 k-points, bands at 2 k-points): 6.4 min on 32 vCPUs (AMD EPYC).", "Together these used 4.3 vCPU-hours."]}}